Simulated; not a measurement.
{"formula": "NdGaO3", "space_group": "Pnma", "property": "relaxed structure and ground state", "method": {"name": "vdW-DF3-opt2", "program": "VASP 6.6.1", "in_general": "The crystal is relaxed with density functional theory in VASP, a plane-wave PAW code, using vdW-DF3-opt2, a nonlocal van der Waals functional, with spin. DFT starts from a learned potential's guess (PET-MAD or PET-OMat) where that lies near the starting structure, and from the starting structure too where the guess goes far. A few collinear magnetic orders are tried wherever a moment survives, and the relaxation keeps the starting symmetry unless such an order lowers it. All this is at 0 K, for perfectly ordered crystals, without zero-point energy, spin–orbit coupling or a Hubbard U. VASP gives the energies, forces and stresses, and our own optimiser moves the atoms and the cell, with the stress corrected for the finite cutoff.", "caveats": ["Holding 4f in the core can leave false steps in formation energy against La and Lu, which keep it in the valence. We haven't measured them in vdW-DF3-opt2. A frozen 4f shell overstates the lanthanides' contraction. In our r²SCAN tests against measured cells, insulators' volumes were typically 2% too large with Pr or Nd and 1 to 2% too small with Dy to Tm, against 0.5% too large with Y, La or Lu.", "Our PAW files hold the 4f electrons of Nd in the core, as those of a trivalent ion, so its 4f moments and levels are left out unless a method treats that shell by name."]}, "notes": ["Nd is calculated as trivalent, with its 4f electrons held in the core, so their moment and levels are left out.", "Holding 4f in the core can leave false steps in formation energy against La and Lu, which keep it in the valence. We haven't measured them in vdW-DF3-opt2. A frozen 4f shell overstates the lanthanides' contraction. In our r²SCAN tests against measured cells, insulators' volumes were typically 2% too large with Pr or Nd and 1 to 2% too small with Dy to Tm, against 0.5% too large with Y, La or Lu."], "values": {"volume_Å3_per_atom": 11.71, "density_g_per_cm3": 7.43, "formation_energy_eV_per_atom": -2.846, "band_gap_eV": 3.66, "least_direct_gap_eV": 3.78, "magnetic_order_without_4f_moments": "none"}, "structure": {"cell": {"a": 5.561, "b": 7.744, "c": 5.438}, "sites": [["Nd", "4c", 0.05, 0.25, 0.4878], ["Ga", "4a", 0, 0, 0], ["O", "4c", 0.4799, 0.25, 0.5845], ["O", "8d", 0.208, 0.5452, 0.7085]], "relaxed_in": "vdW-DF3-opt2", "starting_structure": "a measured one from the Crystallography Open Database", "before_relaxation": {"space_group": "Pnma", "cell": {"a": 5.495, "b": 7.687, "c": 5.418}, "sites": [["Nd", "4c", 0.0427, 0.25, 0.4909], ["Ga", "4a", 0, 0, 0], ["O", "4c", 0.4819, 0.25, 0.5803], ["O", "8d", 0.2092, 0.5426, 0.7098]]}}, "measured": ["Measured at an unlisted temperature: a = 5.495 Å, b = 7.687 Å and c = 5.418 Å (Vasylechko et al., Journal of Alloys and Compounds 297, 46, 2000; COD 1522094). The relaxed volume is 2.3% larger. In the measured cell, the relaxed fractional coordinates put every atom within 0.05 Å of its measured place."], "notes_on_the_results": {"notes": ["Relaxed NdGaO₃: space group Pnma, 20 atoms in the primitive cell, 11.71 Å³ per atom, 7.43 g/cm³", "Neighbours: Nd has 8 O at 2.36 to 2.73 Å [2 more O at 3.14 to 3.21 Å]. Ga has 6 O (4 at 1.99 and 2 at 2.01 Å) [GaO₆ octahedron]. O1 has 2 Ga at 1.99 Å (153° apart) and 2 Nd at 2.36 and 2.45 Å. O2 has 2 Ga at 1.99 and 2.01 Å (152° apart) and 3 Nd (1 at 2.39, 1 at 2.58 and 1 at 2.73 Å). The shortest Nd–Ga distance is 3.16 Å, Nd–Nd 3.80 Å and Ga–Ga 3.87 Å.", "Formation energy: −2.846 eV per atom, from double hcp Nd (space group P6_3/mmc), α-Ga (space group Cmce) and O₂ molecules.", "Magnetism: no moments survive from a start with parallel spins. Nd's 4f moment is left out, since its 4f electrons are held in the core.", "Band gap (vdW-DF3-opt2): 3.66 eV, indirect, from the zone-boundary point k = (0.5, 0, 0.5) to Γ. The least direct gap is 3.78 eV, at Γ. Here k is in the reciprocal axes of the conventional cell."]}, "run_times": {"this_calculation": ["The learned potential PET-OMat, first guess at the structure, which DFT may not use (20 atoms): 8 s on 4 vCPUs (AMD EPYC).", "VASP, vdW-DF3-opt2 single point, 2 runs (20 atoms): 57 s (24 k-points, spin-polarised, light settings) and 94 s (96 k-points) on 32 vCPUs (AMD EPYC).", "The learned potential PET-OMat, finite-difference Hessian to precondition DFT's relaxation (20 atoms): 10 s on 4 vCPUs (Intel Xeon).", "VASP, vdW-DF3-opt2 relaxation (20 atoms, 24 k-points, 3 steps): 1.9 min on 32 vCPUs (AMD EPYC).", "VASP, vdW-DF3-opt2 single point with band energies (20 atoms, 36 k-points, bands at 78 k-points): 2.4 min on 32 vCPUs (AMD EPYC).", "Together these used 3.7 vCPU-hours."]}}